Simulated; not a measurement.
{"formula": "Cs2YbInI6", "space_group": "Fm-3m", "property": "Bader charges", "method": {"name": "r²SCAN+rVV10, with Bader's analysis of the density", "program": "our DFT code", "known_error": "In our tests on over 100 crystals, our DFT code's and VASP's mean charges of an element differed by 0.01 e in the median, and by about 0.3 e at most, in perchlorates, where our DFT code's match a calculation with all the electrons."}, "notes": ["A Bader charge is not an oxidation state: in a salt it's usually smaller, and in an alloy it also counts how the atoms share the space.", "Our own script averages the atoms' charges, and gives any maximum of the density on a bond between two like atoms of a non-metal or metalloid to those atoms.", "Electrons between the atoms, as in an electride, count as an atom's unless the density has a maximum there.", "The values leave out spin–orbit coupling.", "The remaining notes are on the crystal's structure and ground state.", "r²SCAN binds trivalent Yb too weakly, by about 0.6 eV for each Yb atom beyond its usual error, and divalent YbCl₂ by 0.4, in our tests against measurement. It also puts Yb's filled 4f levels too high, which narrows the gap of a compound of divalent Yb or closes it.", "r²SCAN+rVV10 can give a metal moments that are too large, or that the real one lacks, and can choose the wrong order."], "caution": "The crystal's structure or ground state is in some doubt; see the notes after the results.", "structure": {"cell": {"a": 12.261}, "sites": [["Cs", "8c", 0.25, 0.25, 0.25], ["Yb", "4a", 0, 0, 0], ["In", "4b", 0.5, 0.5, 0.5], ["I", "24e", 0.2459, 0, 0]], "relaxed_in": "r²SCAN+rVV10", "starting_structure": "a guess, made by putting other elements into another crystal's structure, and relaxing or resizing it with learned potentials"}, "values": {"mean_charges_e": {"Cs": 0.87, "Yb": 1.63, "In": 0.83, "I": -0.7}, "mean_basin_volumes_Å3": {"Cs": 45.7, "Yb": 16.6, "In": 23.4, "I": 54.2}}, "ground_state": {"method": "r²SCAN+rVV10", "program": "our DFT code", "energy_above_hull_meV_per_atom": 46, "magnetic_order": "antiferromagnetic", "kind_of_order_is_decided_in_this_method": false}, "notes_on_the_results": {"notes": ["The remaining notes are on the crystal's structure and ground state.", "The magnetic order is undecided, since the lowest states are too close to rank with confidence.", "In its magnetic order, a distortion shifts atoms by up to 0.02 Å, which is averaged out in the structure that is given.", "With an open 4f shell on Yb, the crystal may really have a gap: in our tests r²SCAN left none in NaYbS₂, to which HSE06 gave 2.2 eV."]}, "run_times": {"this_property": ["Our DFT code, r²SCAN+rVV10 single point with Bader charges (20 atoms, 108 k-points, spin-polarised): 4.3 min on 16 vCPUs (Intel Xeon)."]}}